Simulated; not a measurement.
{"formula": "Ba2Ni3F10", "space_group": "C2/m", "property": "Bader charges", "method": {"name": "r²SCAN+U (U = 2.4 eV on Ni), with Bader's analysis of the density", "program": "our DFT code", "known_error": "In our tests on over 100 crystals, our DFT code's and VASP's mean charges of an element differed by 0.01 e in the median, and by about 0.3 e at most, in perchlorates, where our DFT code's match a calculation with all the electrons."}, "notes": ["A Bader charge is not an oxidation state: in a salt it's usually smaller, and in an alloy it also counts how the atoms share the space.", "Our own script averages the atoms' charges, and gives any maximum of the density on a bond between two like atoms of a non-metal or metalloid to those atoms.", "The remaining notes are on the crystal's structure and ground state.", "In our tests on five chlorides and bromides, the gap in r²SCAN with a U was up to 1.5 eV too narrow. We have tested no fluoride, whose gap may be several eV too narrow.", "r²SCAN+U can choose the wrong magnetic order, or give one to a crystal that really has none."], "values": {"mean_charges_e": {"Ba": 1.75, "Ni": 1.48, "F": -0.79}, "mean_basin_volumes_Å3": {"Ba": 22.6, "Ni": 8.7, "F": 12.9}}, "structure": {"cell": {"a": 18.574, "b": 5.948, "c": 7.811, "beta": 111.76}, "sites": [["Ba", "4i", 0.1146, 0, 0.7213], ["Ba", "4i", 0.2181, 0, 0.3145], ["Ni", "4g", 0, 0.2465, 0], ["Ni", "4i", 0.3225, 0, 0.9811], ["Ni", "4i", 0.4258, 0, 0.5398], ["F", "4e", 0.25, 0.25, 0], ["F", "4h", 0, 0.2729, 0.5], ["F", "4i", 0.0171, 0, 0.1839], ["F", "4i", 0.2631, 0, 0.7155], ["F", "4i", 0.3669, 0, 0.2565], ["F", "4i", 0.4798, 0, 0.8155], ["F", "8j", 0.1119, 0.2408, 0.0293], ["F", "8j", 0.1492, 0.2609, 0.4741]], "relaxed_in": "r²SCAN+U (U = 2.4 eV on Ni)", "starting_structure": "a measured one from the Crystallography Open Database"}, "ground_state": {"method": "r²SCAN+U", "program": "our DFT code", "energy_above_hull_meV_per_atom": 0, "magnetic_order": "antiferromagnetic"}, "run_times": {"this_property": ["Our DFT code, r²SCAN+U single point with Bader charges (60 atoms, 64 k-points, spin-polarised): 3.3 min on 16 vCPUs (AMD EPYC)."]}}